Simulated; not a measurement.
{"formula": "BeSiAsP", "space_group": "I2_12_12_1", "property": "point defect", "of": {"defect": "Be on Si's site"}, "method": {"name": "HSE06 supercell at one k-point, with the atoms held where r²SCAN left them after a search in PBEsol, and corrected for its size", "program": "VASP 6.6.1, with our DFT code for the band gap and the permittivities, and pydefect 0.10.1 for the correction"}, "notes": ["Charges from 0 to −2 were calculated, in a supercell of 48 atoms whose images lie 9.8 Å apart. There, at one mean-value k-point, away from Γ, VASP relaxed nine defect structures with PBEsol, and then, with r²SCAN, the best at each charge that the defect held. A relaxation stops, often at its first step in the second functional, once it is predicted to gain under 4 meV more in the first or 8 meV in the second, and that gain is counted. One that runs out of steps may have up to 50 meV left. The size correction (after Kumagai and Oba) uses a static permittivity of 10.1 to 10.5 by axis.", "This Be has no valence electron left to give once the defect's charge is −2, so at 0 the further holes are on the host's atoms. Only the nearest neighbours are listed, so longer bonds may be left out.", "The remaining notes are on the crystal's structure and ground state.", "The gap in r²SCAN is typically 20 to 30% too narrow, by our tests."], "caution": "Some of these results are doubtful; see the notes after them.", "values": {"host_band_gap_eV": 1.53, "stable_charges": [0, -1, -2], "further_charges_may_be_stable": true, "transition_levels": [{"charges": "0/-1", "above_valence_band_eV": null, "below_conduction_band_eV": null}, {"charges": "-1/-2", "above_valence_band_eV": null, "below_conduction_band_eV": null}]}, "structure": {"cell": {"a": 5.221, "b": 5.233, "c": 10.416}, "sites": [["Be", "4c", 0, 0.25, 0.119], ["Si", "4c", 0, 0.25, 0.6213], ["As", "4a", 0.7692, 0, 0.25], ["P", "4b", 0.25, 0.0107, 0]], "relaxed_in": "r²SCAN", "starting_structure": "a calculated one from the Open Quantum Materials Database"}, "ground_state": {"method": "r²SCAN", "program": "our DFT code", "energy_above_hull_meV_per_atom": 8, "magnetic_order": "none"}, "notes_on_the_results": {"notes": ["VASP then ran HSE06 on four of the defect's structures and on the perfect cell, with the atoms held. Those are the states that were stable in r²SCAN or might become so, and the hybrid hasn't tested any other charge. The valence-band top is the perfect cell's highest level, moved by r²SCAN's step from its k-point to the true top, and the gap of 1.5 eV is HSE06's by our DFT code.", "A carrier is widely spread in the hybrid. In so small a cell its exchange with itself and the size correction then make its level too deep, so that isn't settled. In our tests such acceptors came out 0.15 to 0.35 eV deeper than measured.", "As the Fermi level rises through the gap, the defect's charge goes from 0 to −1, then −2. (0/−1) isn't settled, and came out 0.49 eV above the valence-band top and 1.04 eV below the conduction-band bottom. (−1/−2) isn't settled, and came out 0.79 eV above the valence-band top and 0.73 eV below the conduction-band bottom. No positive state was found to be stable in the gap.", "Counting from the valence-band top, the study from r²SCAN's energies, in the same gap, has (0/−1) not settled; (−1/−2) at 0.64 eV.", "At a charge of −2, it has 2 P at 2.19 Å and 2 As at 2.25 Å, where Si had 2 P at 2.27 Å and 2 As at 2.34 Å. At a charge of −1, with one unpaired electron, it has 2 P at 2.15 to 2.19 Å and 2 As at 2.23 to 2.30 Å, where Si had 2 P at 2.27 Å and 2 As at 2.34 Å. At a charge of 0, it has 2 P at 2.12 to 2.19 Å and 2 As at 2.19 to 2.33 Å, where Si had 2 P at 2.27 Å and 2 As at 2.34 Å.", "At a charge of 0 and −1 a carrier has a wide orbital, which in so small a cell gains up to 0.15 eV too much by exchange with itself, so it may be bound that much less.", "No run was made at a positive charge, since the search stops where PBEsol shows no level of the defect's own for more holes, so such a state isn't ruled out.", "Another form of this crystal is 5 meV per atom lower, so this one may be unstable to a distortion that this supercell can't hold."], "on_the_method": {"known_error": "This sort of defect wasn't checked systematically, but donors' levels deeper than 0.1 eV were 0.3 eV from measured ones on average, and anion vacancies' 0.5 eV."}}, "run_times": {"this_property": ["Our DFT code, r²SCAN single point (8 atoms, 72 k-points): 6 s on 4 vCPUs (AMD EPYC).", "Our DFT code, HSE06 single point with band energies, 2 runs (8 atoms, 5×5×5 k-mesh): 47 s (bands at 2 k-points) and 49 s (bands at 1 k-point) on 16 vCPUs (AMD EPYC).", "Our DFT code, r²SCAN single point with band energies (8 atoms, 128 k-points, bands at 4 k-points): 9 s on 4 vCPUs (AMD EPYC).", "Our DFT code, r²SCAN DFPT Γ-point phonons, permittivity and Born charges with their ground state (8 atoms, 144 k-points, 9×9×9 k-mesh for the density and further k-points of its own for the field's response): 36 s on 16 vCPUs (AMD EPYC).", "pydefect, finite-size charge corrections, 10 runs: 2 to 3 s each on 4 vCPUs (AMD EPYC), summing to 22 s.", "Its runs, timed or not, include those on the perfect crystal, and the semilocal search for the defect's structures."]}}